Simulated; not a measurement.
{"material": "amorphous Y₀.₆Ga₀.₄O₁.₅ on Ge", "family": "amorphous insulators on silicon, germanium and other cubic channels", "design": {"channel": "Ge", "host": "Y", "guest": "Ga", "share": 0.4, "nitrogen": 0}, "what": "one periodic stack of amorphous Y₀.₆Ga₀.₄O₁.₅ and Ge(001), with two interfaces", "formula": "Ga21Y31Ge88O94", "method": "A stack is periodic, with two abrupt interfaces on Ge(001), and has no native oxide, interlayer, hydrogen or fixed charge. The insulator has just enough extra anions to take the electrons of the faces' cut bonds. The insulator was melted and quenched between the faces by the learned potential PET-MAD, with every mass set to 25 u, under restraints that keep the channel whole, its back bonds free of anions, the anions apart and the film unpolarised. Then r²SCAN relaxed it for up to about eight steps at one k-point, with the channel's inner planes held, and lined up the two sides by the potentials at their atoms. The insulator's edges are medians over 6 cells of the glass alone, which PET-MAD quenched and r²SCAN relaxed. They are from PBE0 with 1/ε∞ of exact exchange, in one snapshot of PET-MAD's zero-point and 300 K vibrations. The channel's edges are HSE06's at r²SCAN's lattice, with the valence edge raised as spin–orbit coupling raises r²SCAN's. The code is our DFT code, but for the channel's lattice and spin–orbit shift and the glass's ε∞, which are VASP's.", "check_against_measurements": {"summary": "This method failed its check, against internal photoemission from one group on 12 channels and photoemission from seven groups on silicon. Between channels, a change in the insulator's conduction edge over the channel's valence edge was 0.68 eV off (root mean square), where 0.5 was allowed and predicting no change gives 0.70. A change of insulator was 0.69 eV off for electrons, against 0.64, and 0.87 for holes, against 0.92. Without silica, both were about twice as far off as predicting no change. Against internal photoemission, the conduction edges of insulators other than silica lay 0.5 eV too low on silicon, on average, and 0.5 eV too high on germanium. Barriers for holes were 0.7 eV too high on average, and Al₂O₃'s and HfO₂'s on silicon 0.9 to 2.3 eV too high. Nine of the alloy channels weren't compared, SiGe among them. The channel's gap, which the barrier for electrons subtracts, is unchecked, as are the density, the permittivity and the bonds.", "properties": {}}, "caveats": ["The potential feels no long-range field, and it sets where the ions near the interface end up, and so the interface's dipole. Melting eight pairs again in r²SCAN moved their mean barriers by up to 0.7 eV, and the standard errors leave that out.", "A stack has a gap if r²SCAN gives it over 0.3 eV at its one k-point. The others are averaged in, and the mean is unsound if they are the majority.", "By our own rule, a cell is partly crystallised if its cations' strongest Bragg peak is over half a perfect crystal's. Glassy ones have 0.15 to 0.4 of it, and some lie between.", "The hybrid's gaps of these glasses can miss those of real films by about 2 eV either way. Silica's is 9.9 eV against a measured 8.9 (Afanas'ev and Stesmans, 2000)."], "this_stack": {"electron_barrier_ev": 2.292, "hole_barrier_ev": 2.572, "r2scan_gap_at_one_k_point_ev": 0.873}, "mean_of_all_stacks": {"electron_barrier_ev": 1.95, "hole_barrier_ev": 2.913, "percent_with_a_gap": 100.0}, "partly_crystallised": false, "strongest_bragg_peak_of_the_cations": 0.166, "mean_atom_of_the_channel_faces": {"bonds_to_insulator_anions": 2.062, "bonds_to_insulator_cations": 0.0, "bonds_along_the_face": 0.0, "share_with_under_four_bonds": 0.0}, "largest_force_left_ev_angstrom": 0.055, "quench_ps": 14.4, "structure_from_learned_potential": {"lattice_angstrom": [[11.361, 0.0, 0.0], [0.0, 11.361, 0.0], [0.0, 0.0, 32.863]], "sites_fractional": [["Ge", 0.0038, 0.9952, 0.4433], ["Ge", 0.2748, 0.2746, 0.4301], ["Ge", 0.0332, 0.5298, 0.4341], ["Ge", 0.2301, 0.7488, 0.4404], ["Ge", 0.5004, 0.0267, 0.4285], ["Ge", 0.7265, 0.2445, 0.4295], ["Ge", 0.4928, 0.4802, 0.429], ["Ge", 0.7904, 0.7709, 0.4367], ["Ge", 0.1392, 0.3922, 0.3891], ["Ge", 0.37, 0.1327, 0.3833], ["Ge", 0.1286, 0.8836, 0.3925], ["Ge", 0.3698, 0.6295, 0.3951], ["Ge", 0.6264, 0.3788, 0.3825], ["Ge", 0.8858, 0.1302, 0.3965], ["Ge", 0.6298, 0.8742, 0.396], ["Ge", 0.8845, 0.6292, 0.3892], ["Ge", 0.0055, 0.2564, 0.3498], ["Ge", 0.2476, 0.9999, 0.3454], ["Ge", 0.0062, 0.7568, 0.3467], ["Ge", 0.2582, 0.5112, 0.3452], ["Ge", 0.5016, 0.2521, 0.3426], ["Ge", 0.7551, 0.003, 0.3501], ["Ge", 0.5017, 0.7508, 0.3505], ["Ge", 0.7566, 0.507, 0.3452], ["Ge", 0.125, 0.125, 0.3025], ["Ge", 0.375, 0.375, 0.3025], ["Ge", 0.125, 0.625, 0.3025], ["Ge", 0.375, 0.875, 0.3025], ["Ge", 0.625, 0.125, 0.3025], ["Ge", 0.875, 0.375, 0.3025], ["Ge", 0.625, 0.625, 0.3025], ["Ge", 0.875, 0.875, 0.3025], ["Ge", 0.0, 0.0, 0.2593], ["Ge", 0.25, 0.25, 0.2593], ["Ge", 0.0, 0.5, 0.2593], ["Ge", 0.25, 0.75, 0.2593], ["Ge", 0.5, 0.0, 0.2593], ["Ge", 0.75, 0.25, 0.2593], ["Ge", 0.5, 0.5, 0.2593], ["Ge", 0.75, 0.75, 0.2593], ["Ge", 0.125, 0.375, 0.2161], ["Ge", 0.375, 0.125, 0.2161], ["Ge", 0.125, 0.875, 0.2161], ["Ge", 0.375, 0.625, 0.2161], ["Ge", 0.625, 0.375, 0.2161], ["Ge", 0.875, 0.125, 0.2161], ["Ge", 0.625, 0.875, 0.2161], ["Ge", 0.875, 0.625, 0.2161], ["Ge", 0.0, 0.25, 0.1729], ["Ge", 0.25, 0.0, 0.1729], ["Ge", 0.0, 0.75, 0.1729], ["Ge", 0.25, 0.5, 0.1729], ["Ge", 0.5, 0.25, 0.1729], ["Ge", 0.75, 0.0, 0.1729], ["Ge", 0.5, 0.75, 0.1729], ["Ge", 0.75, 0.5, 0.1729], ["Ge", 0.125, 0.125, 0.1296], ["Ge", 0.375, 0.375, 0.1296], ["Ge", 0.125, 0.625, 0.1296], ["Ge", 0.375, 0.875, 0.1296], ["Ge", 0.625, 0.125, 0.1296], ["Ge", 0.875, 0.375, 0.1296], ["Ge", 0.625, 0.625, 0.1296], ["Ge", 0.875, 0.875, 0.1296], ["Ge", 0.9968, 0.9993, 0.0867], ["Ge", 0.2532, 0.2471, 0.0853], ["Ge", 0.0056, 0.4933, 0.0847], ["Ge", 0.2577, 0.7462, 0.0852], ["Ge", 0.5034, 0.9964, 0.0834], ["Ge", 0.7524, 0.2496, 0.0856], ["Ge", 0.5002, 0.4997, 0.0875], ["Ge", 0.7529, 0.7531, 0.0835], ["Ge", 0.1373, 0.3731, 0.0397], ["Ge", 0.3769, 0.1222, 0.0408], ["Ge", 0.1243, 0.872, 0.0462], ["Ge", 0.3904, 0.6246, 0.041], ["Ge", 0.6268, 0.3793, 0.0453], ["Ge", 0.8747, 0.1236, 0.0421], ["Ge", 0.6315, 0.8807, 0.0366], ["Ge", 0.8831, 0.6222, 0.0428], ["Ge", 0.0183, 0.2289, 0.0002], ["Ge", 0.2245, 0.0118, 0.0025], ["Ge", 0.0348, 0.7222, 0.0016], ["Ge", 0.2736, 0.4952, 0.9971], ["Ge", 0.4935, 0.2662, 0.0015], ["Ge", 0.767, 0.0029, 0.9911], ["Ge", 0.5335, 0.729, 0.9943], ["Ge", 0.7345, 0.5201, 0.0023], ["O", 0.7724, 0.4315, 0.9616], ["O", 0.5582, 0.3172, 0.557], ["O", 0.7794, 0.9624, 0.6666], ["O", 0.485, 0.2392, 0.8692], ["O", 0.0537, 0.9943, 0.495], ["O", 0.7249, 0.0952, 0.948], ["O", 0.8741, 0.1449, 0.8049], ["O", 0.1085, 0.1066, 0.9802], ["O", 0.6651, 0.0615, 0.8568], ["O", 0.3883, 0.6861, 0.7214], ["O", 0.0056, 0.6263, 0.8271], ["Y", 0.26, 0.0595, 0.512], ["Y", 0.4653, 0.9497, 0.6137], ["O", 0.8008, 0.3732, 0.6139], ["O", 0.2933, 0.4719, 0.6861], ["Y", 0.7695, 0.5041, 0.4819], ["O", 0.7708, 0.2269, 0.6828], ["Y", 0.0795, 0.3037, 0.8946], ["O", 0.729, 0.2783, 0.8958], ["Y", 0.0797, 0.3156, 0.5224], ["O", 0.9577, 0.2764, 0.9532], ["O", 0.1344, 0.548, 0.7445], ["O", 0.9744, 0.4509, 0.4754], ["Y", 0.6183, 0.6471, 0.8545], ["Y", 0.1059, 0.7876, 0.8411], ["Y", 0.0607, 0.9695, 0.9221], ["O", 0.6754, 0.3393, 0.7788], ["Ga", 0.586, 0.6721, 0.6776], ["Y", 0.0955, 0.7471, 0.6239], ["Y", 0.9754, 0.5175, 0.7704], ["O", 0.9605, 0.1202, 0.8947], ["O", 0.4044, 0.3556, 0.4512], ["Ga", 0.2823, 0.7957, 0.541], ["Ga", 0.4572, 0.1861, 0.6689], ["O", 0.1927, 0.7643, 0.692], ["O", 0.1374, 0.2146, 0.8355], ["O", 0.7551, 0.6235, 0.8024], ["O", 0.4889, 0.5903, 0.6334], ["O", 0.0018, 0.2972, 0.756], ["O", 0.5703, 0.0682, 0.662], ["Y", 0.4136, 0.3758, 0.9158], ["Ga", 0.7078, 0.0008, 0.5566], ["O", 0.951, 0.8619, 0.8816], ["O", 0.9251, 0.7027, 0.7386], ["O", 0.4348, 0.917, 0.7383], ["O", 0.7453, 0.8919, 0.7802], ["O", 0.5178, 0.8199, 0.6657], ["Y", 0.6336, 0.9376, 0.722], ["O", 0.393, 0.3794, 0.9868], ["Y", 0.3021, 0.1311, 0.8573], ["O", 0.1263, 0.796, 0.5566], ["Y", 0.7467, 0.2874, 0.5565], ["O", 0.3931, 0.1567, 0.6162], ["Y", 0.5213, 0.2225, 0.4984], ["Ga", 0.8407, 0.1909, 0.9233], ["O", 0.2036, 0.0359, 0.7532], ["O", 0.053, 0.4994, 0.9065], ["O", 0.6552, 0.1104, 0.524], ["Ga", 0.4428, 0.465, 0.667], ["O", 0.427, 0.0506, 0.4749], ["O", 0.9361, 0.7943, 0.6616], ["Ga", 0.3688, 0.586, 0.5947], ["O", 0.8078, 0.6974, 0.484], ["Y", 0.1331, 0.1873, 0.7199], ["Y", 0.7146, 0.4081, 0.6679], ["Y", 0.2041, 0.0863, 0.6211], ["O", 0.9181, 0.7046, 0.5793], ["O", 0.3078, 0.9412, 0.6533], ["Y", 0.5869, 0.1916, 0.8114], ["Y", 0.8356, 0.7628, 0.9217], ["Ga", 0.4155, 0.2863, 0.5797], ["O", 0.2264, 0.616, 0.6191], ["O", 0.7121, 0.3131, 0.4777], ["O", 0.141, 0.1436, 0.5601], ["O", 0.0708, 0.4244, 0.5754], ["O", 0.8675, 0.9088, 0.9664], ["Ga", 0.3586, 0.8287, 0.6914], ["Ga", 0.582, 0.9244, 0.8694], ["Y", 0.0968, 0.8744, 0.7458], ["Y", 0.3485, 0.8528, 0.9087], ["O", 0.5865, 0.5423, 0.4638], ["O", 0.2594, 0.2657, 0.9041], ["Ga", 0.9456, 0.5299, 0.8653], ["Y", 0.8011, 0.2226, 0.748], ["O", 0.7028, 0.8191, 0.8785], ["Y", 0.8515, 0.9698, 0.8314], ["Ga", 0.362, 0.0596, 0.7522], ["O", 0.3565, 0.2159, 0.533], ["Ga", 0.1491, 0.6131, 0.9297], ["O", 0.2053, 0.9658, 0.8761], ["O", 0.1889, 0.2179, 0.4702], ["O", 0.6655, 0.6471, 0.9776], ["O", 0.4782, 0.8124, 0.849], ["Y", 0.908, 0.5135, 0.5908], ["Y", 0.1632, 0.432, 0.635], ["Ga", 0.7261, 0.1103, 0.6488], ["Y", 0.9639, 0.789, 0.5197], ["O", 0.3834, 0.6781, 0.5509], ["Y", 0.6379, 0.5211, 0.7626], ["O", 0.1088, 0.6547, 0.4587], ["O", 0.3428, 0.4173, 0.6011], ["O", 0.9214, 0.2285, 0.5316], ["O", 0.7902, 0.4747, 0.5414], ["Ga", 0.7876, 0.7442, 0.7661], ["O", 0.0082, 0.0346, 0.71], ["O", 0.6571, 0.7311, 0.7282], ["O", 0.6052, 0.1448, 0.4367], ["O", 0.8009, 0.57, 0.8889], ["O", 0.5685, 0.5187, 0.7007], ["O", 0.5675, 0.4942, 0.8951], ["O", 0.2399, 0.9303, 0.9579], ["O", 0.0185, 0.7396, 0.9478], ["O", 0.9015, 0.8756, 0.4525], ["Y", 0.4089, 0.7579, 0.7851], ["Ga", 0.7115, 0.4369, 0.9104], ["Y", 0.9655, 0.0676, 0.5609], ["O", 0.9609, 0.3841, 0.8392], ["O", 0.002, 0.5653, 0.6513], ["O", 0.5274, 0.3273, 0.6595], ["O", 0.1466, 0.6146, 0.9899], ["O", 0.0307, 0.984, 0.6205], ["O", 0.4743, 0.7686, 0.9484], ["O", 0.2785, 0.5106, 0.9425], ["O", 0.4801, 0.0119, 0.9024], ["O", 0.7444, 0.6396, 0.6519], ["Ga", 0.9991, 0.2444, 0.8103], ["O", 0.997, 0.8925, 0.7996], ["Ga", 0.8894, 0.6323, 0.6874], ["O", 0.5281, 0.2414, 0.9496], ["O", 0.1481, 0.2379, 0.6564], ["Ga", 0.5857, 0.1503, 0.9052], ["O", 0.8247, 0.4931, 0.7186], ["O", 0.3307, 0.9438, 0.562], ["Y", 0.7864, 0.8, 0.6145], ["O", 0.7807, 0.1118, 0.5957], ["O", 0.6322, 0.8926, 0.5873], ["O", 0.2136, 0.7193, 0.8948], ["O", 0.3544, 0.1727, 0.711], ["Ga", 0.2433, 0.6117, 0.7126], ["O", 0.2259, 0.7884, 0.7891], ["O", 0.8473, 0.9159, 0.5489], ["O", 0.2703, 0.8305, 0.4837], ["O", 0.4131, 0.1127, 0.8012], ["O", 0.65, 0.1028, 0.7545], ["Ga", 0.944, 0.9589, 0.6678], ["O", 0.508, 0.5992, 0.8033]]}, "structure_after_r2scan": {"lattice_angstrom": [[11.361, 0.0, 0.0], [0.0, 11.361, 0.0], [0.0, 0.0, 32.863]], "sites_fractional": [["Ge", 0.9944, 0.987, 0.4411], ["Ge", 0.2681, 0.27, 0.4294], ["Ge", 0.0254, 0.5252, 0.4331], ["Ge", 0.2223, 0.7432, 0.4395], ["Ge", 0.4952, 0.022, 0.4273], ["Ge", 0.7192, 0.2389, 0.4286], ["Ge", 0.4853, 0.4741, 0.4291], ["Ge", 0.7839, 0.7645, 0.4346], ["Ge", 0.1346, 0.3891, 0.3889], ["Ge", 0.3655, 0.1281, 0.3831], ["Ge", 0.1245, 0.8798, 0.392], ["Ge", 0.3656, 0.6253, 0.3954], ["Ge", 0.6207, 0.3754, 0.3826], ["Ge", 0.8805, 0.1275, 0.3965], ["Ge", 0.6244, 0.8707, 0.3958], ["Ge", 0.8797, 0.6257, 0.3879], ["Ge", 0.0021, 0.253, 0.3491], ["Ge", 0.2441, 0.9963, 0.3445], ["Ge", 0.0035, 0.7538, 0.3459], ["Ge", 0.255, 0.508, 0.3448], ["Ge", 0.4975, 0.2481, 0.3423], ["Ge", 0.7519, 0.0001, 0.3499], ["Ge", 0.4983, 0.7475, 0.3498], ["Ge", 0.752, 0.5026, 0.3445], ["Ge", 0.125, 0.125, 0.3025], ["Ge", 0.375, 0.375, 0.3025], ["Ge", 0.125, 0.625, 0.3025], ["Ge", 0.375, 0.875, 0.3025], ["Ge", 0.625, 0.125, 0.3025], ["Ge", 0.875, 0.375, 0.3025], ["Ge", 0.625, 0.625, 0.3025], ["Ge", 0.875, 0.875, 0.3025], ["Ge", 0.0, 0.0, 0.2593], ["Ge", 0.25, 0.25, 0.2593], ["Ge", 0.0, 0.5, 0.2593], ["Ge", 0.25, 0.75, 0.2593], ["Ge", 0.5, 0.0, 0.2593], ["Ge", 0.75, 0.25, 0.2593], ["Ge", 0.5, 0.5, 0.2593], ["Ge", 0.75, 0.75, 0.2593], ["Ge", 0.125, 0.375, 0.2161], ["Ge", 0.375, 0.125, 0.2161], ["Ge", 0.125, 0.875, 0.2161], ["Ge", 0.375, 0.625, 0.2161], ["Ge", 0.625, 0.375, 0.2161], ["Ge", 0.875, 0.125, 0.2161], ["Ge", 0.625, 0.875, 0.2161], ["Ge", 0.875, 0.625, 0.2161], ["Ge", 0.0, 0.25, 0.1729], ["Ge", 0.25, 0.0, 0.1729], ["Ge", 0.0, 0.75, 0.1729], ["Ge", 0.25, 0.5, 0.1729], ["Ge", 0.5, 0.25, 0.1729], ["Ge", 0.75, 0.0, 0.1729], ["Ge", 0.5, 0.75, 0.1729], ["Ge", 0.75, 0.5, 0.1729], ["Ge", 0.125, 0.125, 0.1296], ["Ge", 0.375, 0.375, 0.1296], ["Ge", 0.125, 0.625, 0.1296], ["Ge", 0.375, 0.875, 0.1296], ["Ge", 0.625, 0.125, 0.1296], ["Ge", 0.875, 0.375, 0.1296], ["Ge", 0.625, 0.625, 0.1296], ["Ge", 0.875, 0.875, 0.1296], ["Ge", 0.9969, 0.9983, 0.0873], ["Ge", 0.2516, 0.2479, 0.0854], ["Ge", 0.0045, 0.4942, 0.0848], ["Ge", 0.2561, 0.7465, 0.0857], ["Ge", 0.5016, 0.9974, 0.0842], ["Ge", 0.7511, 0.2496, 0.0863], ["Ge", 0.4991, 0.4991, 0.0875], ["Ge", 0.7517, 0.7533, 0.0841], ["Ge", 0.1341, 0.3726, 0.0393], ["Ge", 0.3736, 0.1207, 0.0408], ["Ge", 0.1218, 0.8702, 0.0462], ["Ge", 0.3852, 0.6233, 0.0413], ["Ge", 0.6241, 0.3761, 0.0451], ["Ge", 0.872, 0.1209, 0.0432], ["Ge", 0.628, 0.8796, 0.0376], ["Ge", 0.8792, 0.6218, 0.0428], ["Ge", 0.0142, 0.2259, 0.0018], ["Ge", 0.2201, 0.01, 0.0027], ["Ge", 0.0313, 0.7206, 0.0017], ["Ge", 0.2705, 0.4934, 0.9974], ["Ge", 0.4884, 0.2646, 0.0016], ["Ge", 0.7653, 0.9982, 0.9928], ["Ge", 0.527, 0.7297, 0.9959], ["Ge", 0.7293, 0.519, 0.003], ["O", 0.7655, 0.4331, 0.9614], ["O", 0.5477, 0.3103, 0.5561], ["O", 0.7683, 0.9559, 0.6664], ["O", 0.4765, 0.2348, 0.8687], ["O", 0.0435, 0.9916, 0.4927], ["O", 0.7201, 0.093, 0.9515], ["O", 0.8654, 0.1373, 0.8047], ["O", 0.103, 0.1039, 0.9817], ["O", 0.6574, 0.0567, 0.8569], ["O", 0.3761, 0.6804, 0.7211], ["O", 0.0008, 0.6185, 0.8265], ["Y", 0.2506, 0.0532, 0.5102], ["Y", 0.4535, 0.9431, 0.6125], ["O", 0.7869, 0.3669, 0.6131], ["O", 0.2802, 0.4651, 0.6856], ["Y", 0.7595, 0.4973, 0.4809], ["O", 0.7584, 0.22, 0.6825], ["Y", 0.0707, 0.2985, 0.8955], ["O", 0.7207, 0.2723, 0.8979], ["Y", 0.0685, 0.309, 0.5212], ["O", 0.9512, 0.2732, 0.9552], ["O", 0.1211, 0.5458, 0.7434], ["O", 0.9665, 0.447, 0.4745], ["Y", 0.6127, 0.6423, 0.8536], ["Y", 0.0979, 0.7823, 0.8406], ["Y", 0.0535, 0.9636, 0.9224], ["O", 0.6648, 0.3305, 0.7779], ["Ga", 0.5739, 0.6653, 0.677], ["Y", 0.083, 0.7402, 0.6221], ["Y", 0.9631, 0.5134, 0.7692], ["O", 0.9539, 0.116, 0.8971], ["O", 0.3976, 0.3488, 0.4506], ["Ga", 0.2708, 0.7909, 0.5402], ["Ga", 0.4448, 0.1792, 0.6678], ["O", 0.1813, 0.7593, 0.691], ["O", 0.1267, 0.2101, 0.8362], ["O", 0.7493, 0.6144, 0.8012], ["O", 0.4755, 0.5815, 0.6335], ["O", 0.9916, 0.2916, 0.7561], ["O", 0.5586, 0.0614, 0.6615], ["Y", 0.406, 0.3714, 0.9154], ["Ga", 0.6974, 0.9939, 0.5558], ["O", 0.9436, 0.8567, 0.8814], ["O", 0.9125, 0.6976, 0.7371], ["O", 0.4239, 0.9119, 0.7376], ["O", 0.7307, 0.8826, 0.7816], ["O", 0.5055, 0.8127, 0.6647], ["Y", 0.6219, 0.9307, 0.721], ["O", 0.3913, 0.3803, 0.9869], ["Y", 0.2916, 0.1277, 0.8567], ["O", 0.1142, 0.7902, 0.5554], ["Y", 0.7362, 0.2798, 0.5555], ["O", 0.3822, 0.1503, 0.6151], ["Y", 0.5124, 0.2159, 0.4972], ["Ga", 0.8337, 0.1867, 0.9255], ["O", 0.1917, 0.0307, 0.7528], ["O", 0.0461, 0.4961, 0.9065], ["O", 0.6464, 0.1041, 0.5232], ["Ga", 0.4308, 0.4586, 0.668], ["O", 0.4191, 0.044, 0.4733], ["O", 0.9246, 0.7873, 0.66], ["Ga", 0.3567, 0.5777, 0.5942], ["O", 0.7974, 0.6906, 0.482], ["Y", 0.1205, 0.1798, 0.7187], ["Y", 0.7022, 0.4008, 0.6674], ["Y", 0.1937, 0.0794, 0.6193], ["O", 0.9064, 0.697, 0.5783], ["O", 0.2973, 0.9362, 0.6526], ["Y", 0.5767, 0.1828, 0.8101], ["Y", 0.8301, 0.7574, 0.9216], ["Ga", 0.4043, 0.2796, 0.5782], ["O", 0.2139, 0.6089, 0.6185], ["O", 0.7067, 0.3054, 0.477], ["O", 0.1307, 0.1369, 0.5585], ["O", 0.058, 0.4167, 0.5744], ["O", 0.861, 0.9025, 0.9669], ["Ga", 0.3475, 0.8229, 0.6905], ["Ga", 0.5747, 0.9194, 0.8697], ["Y", 0.0876, 0.8676, 0.745], ["Y", 0.3415, 0.8497, 0.9087], ["O", 0.5745, 0.5311, 0.4661], ["O", 0.2511, 0.2618, 0.9042], ["Ga", 0.9388, 0.5237, 0.8648], ["Y", 0.7919, 0.2148, 0.7475], ["O", 0.6948, 0.8135, 0.8795], ["Y", 0.8419, 0.9623, 0.8309], ["Ga", 0.3501, 0.0541, 0.7514], ["O", 0.3479, 0.2069, 0.5317], ["Ga", 0.1432, 0.6091, 0.9296], ["O", 0.1979, 0.9619, 0.8763], ["O", 0.1818, 0.2149, 0.4695], ["O", 0.6568, 0.6453, 0.9799], ["O", 0.4704, 0.8084, 0.8489], ["Y", 0.896, 0.5053, 0.5899], ["Y", 0.1512, 0.4237, 0.6337], ["Ga", 0.7144, 0.1031, 0.6482], ["Y", 0.9515, 0.7803, 0.5185], ["O", 0.3736, 0.6763, 0.5521], ["Y", 0.629, 0.5127, 0.7623], ["O", 0.101, 0.6496, 0.4575], ["O", 0.328, 0.4098, 0.5987], ["O", 0.911, 0.2212, 0.5314], ["O", 0.7812, 0.4663, 0.5402], ["Ga", 0.7761, 0.7379, 0.7651], ["O", 0.9985, 0.0259, 0.7089], ["O", 0.6447, 0.7263, 0.7277], ["O", 0.5992, 0.1393, 0.4361], ["O", 0.7944, 0.5659, 0.8885], ["O", 0.5569, 0.5124, 0.701], ["O", 0.5609, 0.4896, 0.8944], ["O", 0.2338, 0.9294, 0.9579], ["O", 0.0134, 0.739, 0.9481], ["O", 0.8915, 0.8701, 0.4518], ["Y", 0.4009, 0.7526, 0.7844], ["Ga", 0.7047, 0.4333, 0.9102], ["Y", 0.9562, 0.0595, 0.559], ["O", 0.9486, 0.3753, 0.8409], ["O", 0.9888, 0.5571, 0.6502], ["O", 0.5146, 0.3213, 0.6591], ["O", 0.1425, 0.6135, 0.9899], ["O", 0.02, 0.9773, 0.6193], ["O", 0.4647, 0.7672, 0.9503], ["O", 0.2723, 0.5063, 0.9427], ["O", 0.4746, 0.0076, 0.9033], ["O", 0.7313, 0.6347, 0.6514], ["Ga", 0.9887, 0.2392, 0.8106], ["O", 0.986, 0.8831, 0.7988], ["Ga", 0.877, 0.6262, 0.686], ["O", 0.5186, 0.2362, 0.9496], ["O", 0.1373, 0.2304, 0.6554], ["Ga", 0.5774, 0.1478, 0.9045], ["O", 0.8121, 0.4869, 0.7179], ["O", 0.3175, 0.939, 0.5617], ["Y", 0.7743, 0.7924, 0.6131], ["O", 0.7693, 0.1042, 0.5952], ["O", 0.6213, 0.8871, 0.587], ["O", 0.2067, 0.7158, 0.8946], ["O", 0.3429, 0.1665, 0.7102], ["Ga", 0.231, 0.6067, 0.7112], ["O", 0.218, 0.7844, 0.7889], ["O", 0.8362, 0.9078, 0.548], ["O", 0.2611, 0.8249, 0.483], ["O", 0.4015, 0.1078, 0.8004], ["O", 0.6426, 0.0938, 0.7543], ["Ga", 0.9331, 0.9515, 0.6665], ["O", 0.5019, 0.5959, 0.8029]]}, "definitions": "The barrier for holes is the channel's valence edge less the insulator's, and that for electrons is the insulator's conduction edge less the channel's. By our own rule, the glass's valence edge passes over one filled level for every 20 anions, which in oxides usually puts it 0.2 to 0.7 eV under the highest, and with nitrogen can put it further. Its conduction edge passes over up to as many empty levels that are spread over fewer than ten atoms.", "run_times": ["r²SCAN and HSE06 on the channel's crystal in our DFT code (8 atoms): 44 s on 16 vCPUs (Intel Xeon).", "melt, quench and vibrations of the glass with PET-MAD, 6 runs (105 atoms): 2,072 to 2,583 s each on 4 vCPUs (AMD EPYC).", "r²SCAN relaxation of the glass in our DFT code, 6 runs (105 atoms): 153 to 570 s each on 16 vCPUs (AMD EPYC, Intel Xeon).", "levels of the glass in our DFT code, once with HSE06 and twice with dielectric-dependent PBE0, 6 runs (105 atoms): 259 to 563 s each on 16 vCPUs (AMD EPYC, Intel Xeon).", "melt and quench of the insulator on the channel with PET-MAD, 10 runs (234 atoms): 1,064 to 2,291 s each on 16 vCPUs (AMD EPYC).", "r²SCAN relaxation of the stack in our DFT code, 10 runs (234 atoms): 254 to 407 s each on 16 vCPUs (AMD EPYC, Intel Xeon)."]}